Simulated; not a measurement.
{"formula": "CaSiP2", "space_group": "I-42d", "property": "band gap under pressure", "method": {"name": "r²SCAN, from cells of slightly less and more volume with the shape and atoms relaxed, at 0 K", "program": "dft", "known_error": "In our tests of r²SCAN on nine mostly stiff crystals without moments, the gap's dE/d ln V was on average 1.0 eV from the measured one and its dE/dP 7 meV per GPa, though a soft crystal's error per GPa can be many times that."}, "notes": ["The remaining notes are on the crystal's structure and ground state.", "The gap in r²SCAN is typically 20 to 30% too narrow, by our tests."], "caution": "Some of these results are doubtful; see the notes after them.", "structure": {"cell": {"a": 6.594, "c": 7.969}, "sites": [["Ca", "4a", 0, 0, 0], ["Si", "4b", 0, 0, 0.5], ["P", "8d", 0.3278, 0.25, 0.125]], "relaxed_in": "r²SCAN", "starting_structure": "a calculated one from the Alexandria database"}, "values": {"gap_slope_with_pressure_meV_per_GPa": -48.5, "gap_slope_with_log_volume_eV": 2.47, "least_direct_gap_slope_with_log_volume_eV": 5.64, "hydrostatic_bulk_modulus_GPa": 50.9}, "ground_state": {"method": "r²SCAN", "program": "dft", "energy_above_hull_meV_per_atom": 27, "band_gap_eV": 1.64, "magnetic_order": "none"}, "notes_on_the_results": {"notes": ["With 2% less and more volume (steps of 0.02 in ln V), and the shape and atoms relaxed, the pressure changes by +1.06 and −0.98 GPa, which is a bulk modulus of 50.9 GPa. Each 1% of volume changes a by 0.06% and c by 0.87%.", "The r²SCAN gap changes by −52 meV when squeezed and by +47 meV when stretched, so dE/d ln V is 2.47 eV and dE/dP is −48.5 meV per GPa.", "The least direct gap changes by −122 meV when squeezed and by +104 meV when stretched, so its dE/d ln V is 5.64 eV and its dE/dP is −110.7 meV per GPa.", "Its elastic constants didn't settle whether the structure is mechanically stable, and these results are for it with its symmetry kept.", "The remaining notes are on the crystal's structure and ground state.", "Another structure of this formula, one from the Materials Project in space group P4_12_12, lies 13 meV per atom below the crystal."]}, "run_times": {"this_property": ["r²SCAN relaxation in a fixed cell, 5 runs (8 atoms, 6×6×6 k-mesh): from 12 s (1 step) to 23 s (3 steps) on 4 vCPUs (Intel Xeon), summing to 85 s.", "r²SCAN single point with band energies, 3 runs (8 atoms, 75 k-points, bands at 38 k-points): 11 to 16 s each on 4 vCPUs (Intel Xeon), summing to 38 s.", "Together these used 8.2 vCPU-minutes."]}}